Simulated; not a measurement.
{"formula": "Y4SnN3", "space_group": "P6_3/mmc", "property": "plasma frequency and Fermi velocity", "method": {"name": "r²SCAN", "program": "The DFT code and BoltzTraP2 26.3.1", "known_error": "In our tests on 28 metals, its plasma frequencies missed the measured ones by 13% in the median and were mostly too high, most of all in the magnets Fe and FeSn, at 1.7 and 2.6 times the measured."}, "notes": ["BoltzTraP2 interpolated the bands from 1008 irreducible k-points. The sums over the Fermi surface are at 300 K, without spin–orbit coupling. The plasma frequency is Drude's, unscreened. All electrons are taken to have one mean free path λ, which isn't calculated. Correlations that make electrons heavier are left out."], "values": {"plasma_frequency_eV": 3.32, "rms_fermi_velocity_1e5_m_per_s": 6.9, "resistivity_times_mean_free_path_1e-16_ohm_m2": 31.4, "lowest_plasma_frequency_eV": 1.48, "highest_plasma_frequency_eV": 3.93, "resistivity_times_mean_free_path_along_best_axis_1e-16_ohm_m2": 22.8, "resistivity_times_mean_free_path_along_worst_axis_1e-16_ohm_m2": 131}, "structure": {"cell": {"a": 3.506, "c": 26.522}, "sites": [["Y", "4e", 0, 0, 0.1547], ["Y", "4f", "1/3", "2/3", 0.0514], ["Sn", "2c", "1/3", "2/3", 0.25], ["N", "2a", 0, 0, 0], ["N", "4f", "1/3", "2/3", 0.6086]], "relaxed_in": "r²SCAN", "starting_structure": "a calculated one from the Open Quantum Materials Database"}, "ground_state": {"method": "r²SCAN", "program": "dft", "energy_above_hull_meV_per_atom": 35, "magnetic_order": "none"}, "notes_on_the_results": {"notes": ["The plasma frequency is 3.93 eV in the ab plane and 1.48 along c, with a root mean square of 3.32. On their own k-mesh, these sums have 0.16 states per eV and atom at the Fermi level.", "The resistivity times λ is 22.8 × 10⁻¹⁶ Ω m² in the ab plane and 131 along c, with a harmonic mean of 31.4."]}, "run_times": {"this_property": ["r²SCAN single point with band energies, 9 runs (16 atoms, 242 k-points): from 11 s (bands at 42 k-points) to 43 s (bands at 1,008 k-points) on 16 vCPUs, summing to 3.3 min.", "BoltzTraP2, band interpolation and Boltzmann transport, 5 runs (16 atoms, 6 bands): from 4 s (80 irreducible k-points) to 14 s (1,008 irreducible k-points) on 4 vCPUs (AMD EPYC), summing to 34 s.", "Together these used 55 vCPU-minutes."]}}